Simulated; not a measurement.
{"formula": "BaLu2CuO5", "space_group": "Pnma", "property": "orbital make-up of the electronic states", "method": {"name": "r²SCAN+U (U = 3 eV on Cu), with Löwdin's projections of the states", "program": "our DFT code", "known_error": "In our tests on eleven compounds of Cr to Ni, VASP's U, which acts on other orbitals than our DFT code's, gave the d states 1 to 9 points more of the valence edge, in one made the lowest empty state another band's, and moved the d states' centre up by up to 0.4 eV and the anion's p down by up to 0.6 in the five where those were compared, while another choice of orbitals often changes a share by 10 to 60% of itself."}, "notes": ["Our DFT code projects the states on free atoms' orbitals, made orthogonal by Löwdin's method, and our own script averages over energy, so counts and shares are approximate.", "A shell's centre is the mean energy of the middle 80% of its filled states, over all its element's atoms, and its marks are the means around their 10% and 90% points. Its count includes its share of the bonds, so a formally empty shell has one too.", "What a shell has below the lowest energy that is counted, as in the 2s bands of N, O and F, is left out, so its count can be short.", "Energies are from the valence-band top, and states are counted down to −12 eV, or −17 for Ba 5p. A shell may have gaps between its marks, so its centre is a mean and needn't be a level. Weight in a distant band can pull a mark far out, and the centre too.", "The U lowers the filled states of the shell that it acts on and raises the empty ones, so these figures depend on its size.", "The shares of the highest filled and the lowest empty state are means over any states that are degenerate with them. Those within 0.3 eV can differ, since a flatter band nearby can outweigh that state.", "The rest of the states lies in shells that aren't named, such as most elements' outer s, or in no orbital, as between the atoms. Most metals' empty p shells aren't projected on, so their neighbours' counts and shares take in part of that weight.", "The empty d shell of Ba is projected on for the shares, and not for the counts.", "The d shells of Ba and Lu are wide enough to take in part of the neighbours' states, so their weight in the filled states can be too high.", "r²SCAN puts Lu's filled 4f levels too high, so their centre is too shallow, and their share of the highest filled states can be too high.", "These states are calculated without spin–orbit coupling, which would split Ba 5p and Lu 4f.", "The remaining notes are on the crystal's structure and ground state.", "In our tests on ten oxides and oxychlorides of divalent Cu, the gap in r²SCAN with a U missed measured ones by 0.4 eV on average, and was from 1.0 too narrow to 0.4 too wide.", "r²SCAN+U can choose the wrong magnetic order, or give one to a crystal that really has none."], "caution": "The crystal's structure or ground state is in some doubt; see the notes after the results.", "structure": {"cell": {"a": 12, "b": 5.595, "c": 7.044}, "sites": [["Ba", "4c", 0.0959, 0.25, 0.0712], ["Lu", "4c", 0.2118, 0.25, 0.617], ["Lu", "4c", 0.4261, 0.25, 0.8979], ["Cu", "4c", 0.3399, 0.25, 0.2863], ["O", "4c", 0.3986, 0.25, 0.5862], ["O", "8d", 0.0677, 0.5043, 0.662], ["O", "8d", 0.2277, 0.0024, 0.3597]], "relaxed_in": "r²SCAN+U (U = 3 eV on Cu)", "starting_structure": "a measured one from the Crystallography Open Database"}, "values": {"filled_shells": {"Ba 5p": {"electrons_per_atom": 5.9, "centre_eV": -11.01, "lower_mark_eV": -11.3, "upper_mark_eV": -9.7}, "Lu 5d": {"electrons_per_atom": 1.3, "centre_eV": -2.94, "lower_mark_eV": -5.3, "upper_mark_eV": -1.1}, "Lu 4f": {"electrons_per_atom": 14.0, "centre_eV": -2.07, "lower_mark_eV": -2.5, "upper_mark_eV": -1.5}, "Cu 3d": {"electrons_per_atom": 9.2, "centre_eV": -3.63, "lower_mark_eV": -5.3, "upper_mark_eV": -1.3}, "O 2p": {"electrons_per_atom": 5.1, "centre_eV": -2.19, "lower_mark_eV": -4.4, "upper_mark_eV": -0.5}}, "shares_within_0.3_eV_of_the_valence_band_top_percent": {"O 2p": 73, "Cu 3d": 15, "Lu 4f": 6, "Lu 5d": 2, "Ba 5d": 1, "the rest": 3}, "shares_within_0.3_eV_of_the_conduction_band_bottom_percent": {"Cu 3d": 59, "O 2p": 32, "Lu 5d": 3, "the rest": 5}, "shares_of_the_highest_filled_state_percent": {"O 2p": 78, "Cu 3d": 10, "Lu 4f": 7, "Lu 5d": 1, "the rest": 3}, "shares_of_the_lowest_empty_state_percent": {"Cu 3d": 60, "O 2p": 29, "Lu 5d": 4, "the rest": 6}}, "ground_state": {"method": "r²SCAN+U", "program": "our DFT code", "energy_above_hull_meV_per_atom": 0, "magnetic_order": "antiferromagnetic"}, "notes_on_the_results": {"notes": ["The highest energy at which Ba 5p holds most of the states is −10.61 eV, and the next band begins 4.75 eV above that.", "The remaining notes are on the crystal's structure and ground state.", "The electrons with a U may settle in several states, and this is the lowest that a search found in this cell."]}, "run_times": {"this_property": ["Our DFT code, r²SCAN+U single point with density of states, 2 runs (72 atoms, 3×3×3 k-mesh, 245-point k-mesh for the density of states, spin-polarised): 18 to 19 min each on 16 vCPUs (AMD EPYC).", "Of these, the runs added for the analysis of the shells (methods run: r²SCAN+U) used 5.0 vCPU-hours.", "Of these, the runs added for the analysis of the band edges (methods run: r²SCAN+U) used 4.8 vCPU-hours.", "A calculation may also rest on runs that weren't added for it."]}}